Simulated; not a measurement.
{"formula": "ScPtSb", "space_group": "F-43m", "property": "Seebeck coefficient against doping and temperature", "of": {"carriers": "electrons"}, "method": {"name": "Boltzmann equation at a constant relaxation time, on r²SCAN's bands with spin–orbit coupling", "program": "The DFT code and BoltzTraP2 26.3.1", "known_error": "In our tests on 18 doped crystals with gaps under 1 eV in r²SCAN, it missed 76 measured coefficients by 24 μV/K in the median, and nine in ten by under 100."}, "notes": ["BoltzTraP2 interpolated the bands from 141 k-points that symmetry leaves distinct, and misses further points near the edges by about 1 meV.", "In an intermetallic compound of a transition metal, HSE06 can make the gap far too wide.", "The undoped values hang on the gap, and the coefficient above all on the assumption that electrons and holes have the same relaxation time. At 300 K they hold only for a perfect crystal, since a real one's defects can outnumber so few carriers. At 300 K the coefficient can be tens of μV/K off, since the sums count no state over 18 kT from the Fermi level.", "Each mass is that of one parabolic band with as many electrons and the same conductivity or Seebeck coefficient. Those are of the electrons alone, and count the undoped crystal's own among them.", "While one sign of carrier conducts, the coefficient depends on how the relaxation time changes with energy, and not on its length. The second set of values has scattering in proportion to the density of states, which in doped crystals missed measurements by more, nearly always falling short, and sometimes had the wrong sign.", "Doping only moves the Fermi level in the static crystal's bands, which is crude at 10²¹ per cm³. Phonon drag and polarons are left out, and whether the crystal can be so doped or so heated isn't calculated.", "The remaining notes are on the crystal's structure and ground state.", "With spin–orbit coupling a gap in r²SCAN is usually too narrow, so it needn't be nearer the real one than the gap without."], "caution": "Some of these results are doubtful; see the notes after them.", "structure": {"cell": {"a": 6.352}, "sites": [["Sc", "4a", 0, 0, 0], ["Pt", "4c", 0.25, 0.25, 0.25], ["Sb", "4b", 0.5, 0.5, 0.5]], "relaxed_in": "r²SCAN", "starting_structure": "a calculated one from the Materials Project"}, "values": {"net_doping_per_cm3": [1e+18, 1e+19, 1e+20, 1e+21], "seebeck_coefficient_microvolt_per_K": {"300 K": [-639, -441, -246, -83], "600 K": [-374, -519, -328, -144], "900 K": [110, -243, -370, -186]}, "seebeck_coefficient_with_scattering_by_density_of_states_microvolt_per_K": {"300 K": [-600, -402, -210, -61], "600 K": [309, -437, -288, -111], "900 K": [342, 244, -288, -145]}, "conductivity_over_relaxation_time_1e18_per_ohm_m_s": {"300 K": [0.023, 0.23, 2.3, 25], "600 K": [0.036, 0.25, 2.5, 25], "900 K": [0.4, 0.42, 2.5, 25]}, "undoped_seebeck_coefficient_microvolt_per_K": {"300 K": 548, "600 K": 244, "900 K": 150}, "undoped_seebeck_coefficient_with_scattering_by_density_of_states_microvolt_per_K": {"300 K": 976, "600 K": 502, "900 K": 342}, "undoped_conductivity_over_relaxation_time_1e18_per_ohm_m_s": {"300 K": 4.2e-05, "600 K": 0.035, "900 K": 0.42}, "undoped_carriers_of_each_sign_per_cm3": {"300 K": 410000000000000.0, "600 K": 3.7e+17, "900 K": 4.7e+18}, "fermi_level_above_the_conduction_band_bottom_eV": {"300 K": [-0.13, -0.07, 0.0, 0.12], "600 K": [-0.3, -0.19, -0.06, 0.1], "900 K": [-0.38, -0.31, -0.14, 0.07]}, "conductivity_mass_in_electron_masses": {"300 K": [1.2, 1.2, 1.2, 1.1], "600 K": [1.2, 1.2, 1.1, 1.1], "900 K": [1.1, 1.1, 1.1, 1.1]}, "seebeck_mass_in_electron_masses": {"300 K": [3.1, 3.1, 3.0, 2.9], "600 K": [3.0, 3.0, 3.0, 2.9], "900 K": [2.9, 2.9, 2.9, 2.8]}, "highest_power_factor_over_relaxation_time_1e10_W_per_m_K2_s": {"300 K": 19, "600 K": 53, "900 K": 88}, "doping_at_that_power_factor_per_cm3": {"300 K": 4e+20, "600 K": 1e+21, "900 K": 1e+21}, "seebeck_coefficient_at_that_power_factor_microvolt_per_K": {"300 K": -132, "600 K": -144, "900 K": -186}, "gap_of_these_bands_eV": 0.59}, "ground_state": {"method": "r²SCAN", "program": "dft", "energy_above_hull_meV_per_atom": 0, "magnetic_order": "none"}, "notes_on_the_results": {"notes": ["The undoped crystal's own electrons and holes change the coefficient by 10 μV/K or more up to 10¹⁸ per cm³ at 600 K and up to 10¹⁹ at 900 K, and the second set's often at heavier doping and lower temperature too. Those values, of which some even have their sign reversed, hang on the gap, and on giving electrons and holes the same relaxation time. HSE06 gives these bands a gap of 0.79 eV.", "The bands have a gap of 0.59 eV, against a gap of 0.75 eV without spin–orbit coupling.", "Within 0.3 eV of their bottom, the conduction bands have minima at X (3 valleys) and at Γ (one valley, 0.30 eV higher). Valleys with a barrier of under 15 meV between them count as one.", "The highest power factor is sought among the dopings of 10¹⁷ to 10²¹ per cm³ that give the coefficient the carriers' own sign, and leave the Fermi level within 0.5 eV of the gap. At 600 and 900 K it is still rising at one of those limits.", "The remaining notes are on the crystal's structure and ground state.", "Without spin–orbit coupling, a narrow gap in r²SCAN of a compound of Sb, Te, Hg or Tl can be too wide as well as too narrow."]}, "run_times": {"this_property": ["r²SCAN+SOC single point with band energies, 4 runs (3 atoms, 7×7×7 k-mesh): from 8 s (bands at 6 k-points) to 17 s (bands at 98 k-points) on 4 vCPUs (AMD EPYC), summing to 52 s.", "BoltzTraP2, band interpolation and Boltzmann transport (3 atoms, 12 bands, 141 irreducible k-points): 20 s on 4 vCPUs (Intel Xeon).", "BoltzTraP2, band interpolation and search for valleys (3 atoms, 12 bands, 141 irreducible k-points): 24 s on 4 vCPUs (AMD EPYC).", "Together these used 6.4 vCPU-minutes."]}}